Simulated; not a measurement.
{"material": "amorphous SiO₂", "defect": "Cu in place of Si", "method": "These results are calculated by density functional theory, in the hybrid HSE06 unless a key names another functional. The film is modelled by 6 periodic cells, with no surface, which were chosen from 12 for a low energy, a wide gap and few dangling bonds. First the learned potential PET-MAD-S 1.6 quenched them from the melt at about 80 K/ps, with springs to keep hot anions from pairing. r²SCAN then aged each by keeping whichever of over 100 local disturbances lowered it, and r²SCAN+rVV10 relaxed it to zero stress. Plain r²SCAN then relaxed its atoms once more. Each site is a random Si atom of a cell. The film only relaxes about the defect, and isn't melted or annealed with it, so an impurity that was there during growth may be bonded otherwise. Our plane-wave PAW DFT code relaxed each charge at fixed volume and spin, first in r²SCAN (500 eV) from distorted starts and from the neighbouring charges' structures, and then in HSE06 (450 eV) from the best of those, at the k-point (¼, ¼, ¼), with Γ too for the band edges. Spin–orbit coupling and zero-point motion are left out. Charged cells have Kumagai and Oba's correction, and vertical levels that of Gake et al., both in our own code, with the film's dielectric constants from perturbation theory in r²SCAN, at Γ in one to three of its cells. A carrier that is trapped away from the defect gets a point charge of its own, even in a neutral cell. Where such a neutral has one pair and no spin, the defect's point charge is shifted by the dipole of the ions' moves. With a distant carrier the correction is rough, and can be off by more than the error stated below.", "known_error": "In our tests, mostly on vacancies, H and main-group guests in oxides and nitrides, a site's thermodynamic level in HSE06 moved by 0.05 eV in VASP at the same structures (root mean square), by 0.2 in a cell four times as large, and by 0.2 with 60% more starts, which moved a mean of six sites by 0.1. Most hardly moved, and a few by 1 eV or more. Those starts moved HSE06's vertical levels by 0.4 eV, and formation energies in both HSE06 and r²SCAN by 0.2, apart from two sites in Si₃N₄. Where we compared them, HSE06's gaps of such cells lay from about 1.5 eV under measured ones (SiO₂ and AlN) to about 1 over (Nb₂O₅), so whether a level near an edge is in a real film's gap isn't settled.", "check_against_measurements": "In HSE06, eleven vertical levels in amorphous oxides were 0.9 eV from measured absorption, photoemission and detrapping energies (root mean square), which misses our bar of 0.6, though an absorption also has the attraction that these leave out. The error in a change was 1.2 eV, against 2.1 for predicting none. HSE06's thermodynamic levels in two silicate glasses failed against redox potentials in melts: under 80% of pairs were in order, and changes were worse than predicting none. A melt compensates each charge and these cells don't, and the errors follow the defect's charge, by about 1 eV for each unit.", "warnings": ["Some of these results are doubtful; see the notes after them."], "definitions": "A level is the Fermi level at which two relaxed charges are equal in energy, whatever barrier lies between them. A vertical level keeps the atoms of its first charge, and has no attraction between electron and hole. Each method's edges are its own highest filled and lowest empty levels of the same cell with nothing added. They can be tail states, and they and the film's own traps can lie on the miscoordinated atoms that a fast quench leaves. U is the level at which a charge gains an electron less that at which it loses one. It is given only at sites where every carrier is on or beside the defect, and the spin on the Cu changes in both steps with no bond between anions made or broken, so its mean needn't be the difference of the mean levels. A carrier counts as spread if under about half of it lies in a sphere of 15 atoms' volume. So small a cell can't hold a shallow, hydrogen-like state. A state with no unpaired electron is spin-restricted. Some vertical levels' final states were also tried with two unpaired electrons, of parallel or opposed spins, and the lowest that is on or beside the defect counts. Each method has its own state of each charge, which is the lowest that it found before any correction, except that one with a spread carrier has to be 0.7 eV lower to count, and one with a carrier trapped elsewhere 0.5 eV. Charges that weren't tried can be lower, as the film itself can trap further carriers. A bond is any contact within 0.45 Å of the covalent radii's sum that no third atom bridges at over 80°. But two cations, or two anions, that have two N or O neighbours in common count as bonded only if they share a filled orbital near the gap. Formation energies have the Fermi level at the method's own valence edge, and exchange atoms with fcc Cu and Si. They leave out what the glass itself gained, where undoing the defect shows a gain. If the Cu held all the change, its formal valence would be the charge plus 4. An atom's spin or share is that in its Voronoi cell. Where a state lists contacts between the film's cations, two that have an N or O neighbour in common appear only if they share a filled orbital near the gap. A real bond can be missing from that list.", "charges_tried": ["0", "−1", "−2"], "charges_left_out_as_too_large_for_the_cell": ["−3"], "site": "5 of 6", "place_angstrom": [11.41, 1.22, 6.86], "bonds_of_the_Si_that_was_there_in_r2scan": "O at 1.61, O at 1.61, O at 1.61, O at 1.64 Å", "the_host_cells_atoms_by_number_of_bonds_in_r2scan": {"O": {"2": 72}, "Si": {"4": 36}}, "structure_before_relaxing_made_from_the_r2scan_host": {"lattice_angstrom": [[11.877, -0.06, -0.297], [-0.068, 11.385, -0.465], [-0.317, -0.476, 11.243]], "positions_angstrom": {"O1": [5.76, 6.25, 10.24], "O2": [6.48, -0.36, 7.38], "O3": [9.84, 4.15, 0.96], "O4": [4.8, 6.81, 7.69], "O5": [5.25, 3.54, -0.12], "O6": [11.4, 9.49, 7.95], "O7": [1.22, 1.02, 10.57], "O8": [0.94, 4.47, 8.99], "O9": [3.06, 2.71, 9.34], "O10": [4.76, 6.53, 3.7], "O11": [6.75, 5.13, 1.15], "O12": [8.39, 1.08, 6.36], "O13": [3.46, 5.29, 9.33], "O14": [11.2, 0.19, 5.59], "O15": [4.84, 10.05, 8.8], "O16": [8.43, 9.53, -0.23], "O17": [0.31, 7.93, 6.27], "O18": [10.52, 5.15, 7.31], "O19": [1.69, 4.62, 3.09], "O20": [1.73, 10.85, 5.32], "O21": [11.64, 9.66, 3.37], "O22": [7.74, 4.56, 10.16], "O23": [7.79, 10.16, 4.8], "O24": [3.38, 1.71, 6.04], "O25": [1.14, 8.69, 1.66], "O26": [3.09, -0.08, 7.99], "O27": [7.16, 10.96, 9.42], "O28": [11.54, 10.78, 1.01], "O29": [11.13, 3.67, 3.34], "O30": [5.88, 9.14, 3.41], "O31": [1.48, 3.14, 5.09], "O32": [8.21, 7.13, 0.59], "O33": [2.55, 6.49, 1.58], "O34": [5.38, 1.32, 9.15], "O35": [4.0, 4.14, 4.92], "O36": [0.9, 0.68, 3.74], "O37": [10.39, 8.42, 1.27], "O38": [9.08, 2.22, 2.79], "O39": [0.43, 2.06, 1.6], "O40": [10.5, 5.2, 9.89], "O41": [5.85, 4.47, 8.34], "O42": [8.43, 3.48, 5.41], "O43": [0.14, 6.98, 8.76], "O44": [8.76, 6.06, 5.4], "O45": [2.18, 11.55, 1.0], "O46": [9.72, 10.61, 9.69], "O47": [0.37, 5.49, 5.24], "O48": [2.37, 10.06, 9.78], "O49": [11.27, 2.87, 10.47], "O50": [2.61, 6.65, 6.09], "O51": [4.87, 4.12, 2.52], "O52": [2.78, 4.05, 7.15], "O53": [8.74, 4.79, 3.16], "O54": [9.83, 7.63, 7.18], "O55": [2.08, 3.88, 0.6], "O56": [8.58, 0.67, 0.89], "O57": [3.46, 8.61, 2.96], "O58": [8.94, 10.24, 7.17], "O59": [8.21, 9.15, 2.38], "O60": [2.93, 8.65, 7.65], "O61": [7.23, 0.16, 3.11], "O62": [4.5, 8.36, 5.51], "O63": [6.49, 4.88, 4.53], "O64": [12.04, 5.45, 0.88], "O65": [10.86, 0.6, 8.24], "O66": [10.53, 2.55, 6.63], "O67": [8.22, 3.13, 7.99], "O68": [8.02, 5.79, 7.86], "O69": [1.38, 7.4, 3.87], "O70": [1.12, 1.52, 7.31], "O71": [4.06, 1.26, -0.15], "O72": [6.72, 2.42, 1.75], "Si73": [2.38, 0.64, 6.76], "Si74": [1.17, 6.89, 5.38], "Si75": [8.08, 4.83, 4.62], "Si76": [5.0, 4.93, 3.92], "Si77": [8.91, 2.57, 6.63], "Si78": [0.38, 11.02, 4.43], "Si79": [1.68, 5.13, 1.58], "Si80": [2.34, -0.01, 11.17], "Si81": [4.96, 5.73, 8.9], "Si82": [0.97, 2.71, 0.21], "Si83": [2.16, 7.78, 2.51], "Si84": [0.64, 4.23, 4.26], "Si85": [2.52, 4.12, 8.73], "Si86": [3.27, 9.99, 8.44], "Si87": [7.87, 1.35, 2.16], "Si88": [11.62, 9.34, 1.76], "Si89": [11.41, 7.98, 7.39], "Si90": [5.91, 3.77, 1.33], "Si91": [10.19, 10.55, 8.15], "Si92": [8.62, 11.03, -0.79], "Si93": [7.47, 4.44, 8.57], "Si94": [5.99, -0.18, 8.91], "Si95": [4.7, 8.15, 3.91], "Si96": [9.28, 6.15, 6.92], "Si97": [3.75, 7.59, 6.74], "Si98": [-0.37, 5.43, 8.9], "Si99": [9.73, 3.69, 2.53], "Si100": [0.83, 0.6, 2.14], "Si101": [4.27, 1.99, 10.14], "Si102": [7.25, 6.03, -0.09], "Si103": [7.87, 10.96, 6.2], "Si104": [8.8, 8.56, 1.0], "Si105": [10.65, 4.21, 11.17], "Si106": [7.23, 10.04, 3.3], "Si107": [2.95, 3.27, 5.77], "Cu108": [11.41, 1.22, 6.86]}}, "gap_in_hse06_ev": 7.45, "gap_in_r2scan_ev": 6.3, "levels": [{"charges": "0/−1", "above_valence_edge_in_hse06_ev": 2.06, "below_conduction_edge_in_hse06_ev": 5.39, "above_valence_edge_in_r2scan_ev": 1.66}, {"charges": "−1/−2", "above_valence_edge_in_hse06_ev": 4.62, "below_conduction_edge_in_hse06_ev": 2.83, "above_valence_edge_in_r2scan_ev": 4.26}], "vertical_levels": [{"from_charge": "0", "to_charge": "−1", "above_valence_edge_in_hse06_ev": 6.32, "below_conduction_edge_in_hse06_ev": 1.13}, {"from_charge": "−1", "to_charge": "0", "above_valence_edge_in_hse06_ev": 1.15, "below_conduction_edge_in_hse06_ev": 6.3}, {"from_charge": "−1", "to_charge": "−2", "above_valence_edge_in_hse06_ev": 5.69, "below_conduction_edge_in_hse06_ev": 1.75}, {"from_charge": "−2", "to_charge": "−1", "above_valence_edge_in_hse06_ev": 3.62, "below_conduction_edge_in_hse06_ev": 3.83}], "states_in_hse06": [{"charge": "0", "unpaired_electrons": 1, "carriers": "on or beside the defect", "lowest_of_the_charges_tried_at_fermi_levels": "below 2.06 eV", "formation_energy_in_r2scan_ev": 10.39, "bonds_of_the_added_Cu": "O at 1.77, O at 1.81, O at 1.96 Å", "new_bonds_between_anions": ["O14–O70 at 1.45 Å"], "atoms_with_most_spin": [{"atom": "Cu108", "spin": 0.74}, {"atom": "O66", "spin": 0.11, "from_the_added_atom_angstrom": 1.8, "bonds": "Si at 1.58, Cu at 1.77 Å"}, {"atom": "O65", "spin": 0.1, "from_the_added_atom_angstrom": 1.8, "bonds": "Si at 1.57, Cu at 1.81 Å"}], "other_minima": [{"uncorrected_energy_over_this_in_hse06_ev": 0.04, "unpaired_electrons": 1}, {"uncorrected_energy_over_this_in_hse06_ev": 0.18, "unpaired_electrons": 3}, {"uncorrected_energy_over_this_in_hse06_ev": 0.26, "unpaired_electrons": 3}], "unpaired_electrons_tried_in_either_method": [1, 3], "starts": {"HSE06": 7, "r²SCAN": 22}, "largest_force_ev_per_angstrom": 0.034, "relaxed_positions_of_atoms_that_moved_over_0.15_angstrom": {"O6": [11.37, 9.62, 7.85], "O8": [1.03, 4.64, 9.15], "O10": [4.55, 6.57, 3.6], "O12": [8.24, 1.04, 6.21], "O14": [11.94, -0.11, 5.78], "O18": [10.67, 5.19, 7.48], "O20": [2.31, 10.69, 4.88], "O21": [11.82, 9.6, 3.32], "O26": [3.22, -0.1, 7.84], "O36": [1.02, 0.65, 3.64], "O40": [10.59, 5.39, 10.06], "O42": [7.74, 3.4, 5.4], "O43": [0.16, 7.16, 8.83], "O44": [8.93, 5.81, 5.47], "O45": [2.11, 11.52, 0.86], "O48": [2.28, 10.15, 9.62], "O53": [8.63, 4.68, 3.22], "O63": [6.44, 5.34, 4.54], "O64": [12.04, 5.44, 1.04], "O65": [10.75, 0.85, 8.38], "O66": [10.12, 2.9, 6.29], "O67": [8.02, 3.03, 7.97], "O70": [0.99, 0.81, 6.79], "Si73": [2.63, 0.44, 6.47], "Si77": [8.58, 2.57, 6.49], "Si78": [0.81, 10.85, 4.24], "Si91": [10.2, 10.74, 8.1], "Si96": [9.39, 6.07, 6.98], "Si98": [-0.29, 5.61, 9.06], "Cu108": [11.36, 1.87, 7.02]}}, {"charge": "−1", "unpaired_electrons": 2, "carriers": "on or beside the defect", "lowest_of_the_charges_tried_at_fermi_levels": "above 2.06 eV and below 4.62 eV", "formation_energy_in_r2scan_ev": 12.06, "correction_included_in_hse06_ev": 0.38, "bonds_of_the_added_Cu": "O at 1.80, O at 1.80, O at 1.83, O at 1.85 Å", "atoms_with_most_spin": [{"atom": "Cu108", "spin": 1.1}, {"atom": "O65", "spin": 0.27, "from_the_added_atom_angstrom": 1.8, "bonds": "Si at 1.59, Cu at 1.83 Å"}, {"atom": "O14", "spin": 0.23, "from_the_added_atom_angstrom": 1.8, "bonds": "Si at 1.59, Cu at 1.85 Å"}, {"atom": "O66", "spin": 0.17, "from_the_added_atom_angstrom": 1.8, "bonds": "Si at 1.58, Cu at 1.80 Å"}], "other_minima": [{"uncorrected_energy_over_this_in_hse06_ev": 0.29, "unpaired_electrons": 0}], "unpaired_electrons_tried_in_either_method": [0, 2], "starts": {"HSE06": 3, "r²SCAN": 17}, "largest_force_ev_per_angstrom": 0.013, "relaxed_positions_of_atoms_that_moved_over_0.15_angstrom": {"O2": [6.41, -0.5, 7.43], "O8": [1.01, 4.58, 9.08], "O10": [4.57, 6.56, 3.62], "O12": [8.14, 1.02, 6.29], "O18": [10.63, 5.15, 7.43], "O23": [7.68, 10.06, 4.81], "O26": [3.33, -0.16, 7.83], "O40": [10.57, 5.31, 10.0], "O42": [7.85, 3.39, 5.44], "O44": [8.9, 5.84, 5.45], "O48": [2.29, 10.14, 9.65], "O53": [8.66, 4.66, 3.22], "O63": [6.45, 5.25, 4.5], "O65": [10.64, 0.8, 8.3], "O66": [10.18, 2.71, 6.35], "O67": [8.07, 3.03, 8.0], "O70": [1.32, 1.46, 7.41], "Si77": [8.63, 2.51, 6.54], "Si98": [-0.31, 5.53, 9.01], "Cu108": [11.42, 1.47, 6.78]}}, {"charge": "−2", "unpaired_electrons": 1, "carriers": "on or beside the defect", "lowest_of_the_charges_tried_at_fermi_levels": "above 4.62 eV", "formation_energy_in_r2scan_ev": 16.32, "correction_included_in_hse06_ev": 1.61, "bonds_of_the_added_Cu": "O at 1.86, O at 1.86, O at 1.96, O at 1.98 Å", "atoms_with_most_spin": [{"atom": "Cu108", "spin": 0.8}], "unpaired_electrons_tried_in_either_method": [1], "starts": {"HSE06": 1, "r²SCAN": 13}, "largest_force_ev_per_angstrom": 0.01, "relaxed_positions_of_atoms_that_moved_over_0.15_angstrom": {"O2": [6.43, -0.53, 7.43], "O6": [11.34, 9.59, 7.85], "O8": [1.04, 4.61, 9.1], "O9": [3.15, 2.81, 9.42], "O10": [4.55, 6.55, 3.59], "O12": [8.1, 1.01, 6.25], "O14": [11.13, 0.31, 5.31], "O18": [10.66, 5.15, 7.45], "O23": [7.69, 10.03, 4.83], "O26": [3.37, -0.18, 7.76], "O36": [1.09, 0.61, 3.64], "O40": [10.58, 5.33, 10.03], "O42": [7.71, 3.39, 5.46], "O43": [0.13, 7.12, 8.84], "O44": [8.9, 5.8, 5.46], "O45": [2.16, 11.5, 0.83], "O46": [9.68, 10.42, 9.66], "O48": [2.28, 10.16, 9.58], "O53": [8.65, 4.62, 3.25], "O63": [6.45, 5.31, 4.49], "O64": [12.03, 5.47, 1.02], "O65": [10.62, 0.84, 8.44], "O66": [10.11, 2.8, 6.26], "O67": [8.04, 2.98, 7.99], "O70": [1.34, 1.47, 7.5], "Si75": [7.95, 4.76, 4.69], "Si77": [8.61, 2.51, 6.51], "Si80": [2.3, 0.04, 11.03], "Si91": [10.17, 10.73, 8.12], "Si96": [9.38, 6.03, 6.98], "Si98": [-0.29, 5.55, 9.03], "Cu108": [11.41, 1.57, 6.8]}}], "notes_on_the_results": {"warnings": ["HSE06 often shares a hole between two O in silica, as at five of our six sites of Al there, where spin resonance finds it on one."]}}